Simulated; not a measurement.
{"formula": "AlF3", "space_group": "Pm-3m", "property": "Seebeck coefficient against doping and temperature", "of": {"carriers": "electrons"}, "method": {"name": "Boltzmann equation at a constant relaxation time, on HSE06's bands with spin–orbit coupling, as our own script fitted them to its levels and r²SCAN's", "program": "The DFT code and BoltzTraP2 26.3.1"}, "notes": ["BoltzTraP2 interpolated the bands from 108 k-points that symmetry leaves distinct, and misses further points near the edges by about 1 meV.", "Each mass is that of one parabolic band with as many electrons and the same conductivity or Seebeck coefficient.", "While one sign of carrier conducts, the coefficient depends on how the relaxation time changes with energy, and not on its length. The second set of values has scattering in proportion to the density of states, which in doped crystals missed measurements by more, nearly always falling short, and sometimes had the wrong sign.", "The highest power factor is sought among the dopings of 10¹⁷ to 10²¹ per cm³ that give the coefficient the carriers' own sign, and leave the Fermi level within 0.5 eV of the gap.", "Doping only moves the Fermi level in the static crystal's bands, which is crude at 10²¹ per cm³. Phonon drag and polarons are left out, and whether the crystal can be so doped or so heated isn't calculated.", "The remaining notes are on the crystal's structure and ground state.", "A real form can lie above another if it is made at high pressure or temperature. DFT can also misrank two forms, as r²SCAN puts rutile above anatase, and hcp Co above bcc.", "The gap of a halide in r²SCAN is typically 25 to 35% too narrow, by our tests."], "caution": "Some of these results are doubtful; see the notes after them.", "structure": {"cell": {"a": 3.596}, "sites": [["Al", "1a", 0, 0, 0], ["F", "3d", 0.5, 0, 0]], "relaxed_in": "r²SCAN", "starting_structure": "a calculated one from the Materials Project"}, "values": {"net_doping_per_cm3": [1e+18, 1e+19, 1e+20, 1e+21], "seebeck_coefficient_microvolt_per_K": {"300 K": [-418, -226, -76, null], "600 K": [-508, -312, -134, null], "900 K": [-561, -364, -178, null]}, "seebeck_coefficient_with_scattering_by_density_of_states_microvolt_per_K": {"300 K": [-370, -184, -52, null], "600 K": [-461, -267, -100, null], "900 K": [-514, -318, -137, null]}, "conductivity_over_relaxation_time_1e18_per_ohm_m_s": {"300 K": [0.05, 0.5, 4.9, null], "600 K": [0.049, 0.49, 4.9, null], "900 K": [0.049, 0.49, 4.8, null]}, "fermi_level_above_the_conduction_band_bottom_eV": {"300 K": [-0.06, 0.01, 0.13, null], "600 K": [-0.17, -0.05, 0.12, null], "900 K": [-0.31, -0.13, 0.09, null]}, "conductivity_mass_in_electron_masses": {"300 K": [0.56, 0.56, 0.57, null], "600 K": [0.57, 0.57, 0.58, null], "900 K": [0.58, 0.58, 0.59, null]}, "seebeck_mass_in_electron_masses": {"300 K": [0.56, 0.56, 0.56, null], "600 K": [0.56, 0.56, 0.56, null], "900 K": [0.56, 0.56, 0.57, null]}, "highest_power_factor_over_relaxation_time_1e10_W_per_m_K2_s": {"300 K": 3.1, "600 K": 8.8, "900 K": 16}, "doping_at_that_power_factor_per_cm3": {"300 K": 4e+19, "600 K": 1e+20, "900 K": 2e+20}, "seebeck_coefficient_at_that_power_factor_microvolt_per_K": {"300 K": -131, "600 K": -132, "900 K": -132}, "gap_of_these_bands_eV": 10.11}, "ground_state": {"method": "r²SCAN", "program": "dft", "energy_above_hull_meV_per_atom": 10, "magnetic_order": "none"}, "notes_on_the_results": {"notes": ["The bands are r²SCAN's, corrected by a fit to HSE06's own levels at 58 k-points. Near the edges the fit misses a point that is left out of it by about 2 meV, on average.", "The bands have a gap of 10.11 eV, against a gap of 8.65 eV in r²SCAN with spin–orbit coupling.", "Within 0.3 eV of their bottom, the conduction bands have minima at Γ (one valley).", "A null Seebeck coefficient at one doping is where the Fermi level would lie over 0.5 eV beyond the gap, which wasn't calculated.", "The remaining notes are on the crystal's structure and ground state.", "The crystal lies 10 meV per atom above another structure of this formula, a measured one (COD 1000467) in space group R-3c."], "on_the_method": {"known_error": "In our only tests with gaps over 1 eV in r²SCAN, on three oxides and TiCoSb, whose gaps reach 2.2 eV, it fell short of all 14 measured coefficients, typically by a third."}}, "run_times": {"this_property": ["r²SCAN+SOC single point with band energies, 4 runs (4 atoms, 256 k-points): from 6 s (bands at 8 k-points) to 9 s (bands at 96 k-points) on 4 vCPUs (AMD EPYC), summing to 29 s.", "Gaussian-process model of a hybrid's correction to the bands, 3 runs: 1 to 2 s each on 4 vCPUs, summing to 5 s.", "HSE06+SOC single point with band energies, 2 runs (4 atoms, 108 k-points, light settings): 14 s (bands at 20 k-points) and 17 s (bands at 28 k-points) on 16 vCPUs (AMD EPYC).", "BoltzTraP2, band interpolation and Boltzmann transport (4 atoms, 7 bands, 108 irreducible k-points): 7 s on 4 vCPUs (Intel Xeon).", "BoltzTraP2, band interpolation and search for valleys (4 atoms, 7 bands, 108 irreducible k-points): 4 s on 4 vCPUs (Intel Xeon).", "Together these used 11 vCPU-minutes."]}}